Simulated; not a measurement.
{"formula": "PuHSe", "space_group": "P-6m2", "property": "band gap", "method": {"name": "HSE06, without phonons or spin–orbit coupling", "program": "dft", "known_error": "We have no test on such magnets, and in our tests on four magnetic dioxides of actinides HSE06 missed the measured gap by 0.3 eV on average."}, "notes": ["The least direct gap is taken within one spin.", "HSE06's band edges were sought on its k-mesh, at points where the ground state's bands lie at or near their edges, and where its own levels pointed to a narrower gap. So a place that symmetry doesn't fix is usually taken from those bands, and is only rough.", "HSE06 with spin–orbit coupling isn't set up here for magnets.", "Spin–orbit coupling, which is left out, splits a partly filled f shell, and may change this gap markedly.", "Coordinates of k are in the reciprocal axes of the conventional cell.", "The remaining notes are on the crystal's structure and ground state.", "A partly filled 5f shell has several states in r²SCAN, and a calculation can end in one that is up to 0.1 eV per atom above the lowest, with another gap and another ranking of the magnetic orders. In our tests, r²SCAN's volumes for metals with moments on plutonium ran from 6% too small to 10% too large.", "The ground state's moments on plutonium are the spins alone, without the orbital moments that spin–orbit coupling brings. The real moments on plutonium, and their order, may be quite different, and in many such metals they vanish.", "DFT can miss strong correlation in the 5f bands of plutonium, so the real states at the Fermi level may be quite different.", "r²SCAN can give a metal moments that are too large, or that the real one lacks, and can choose the wrong order."], "caution": "The crystal's structure or ground state is in some doubt; see the notes after the results.", "values": {"band_gap_eV": 1.25, "gap_type": "indirect", "valence_top_at": "near k = (0, 0, 0.37)", "conduction_bottom_at": "Γ", "least_direct_gap_eV": 1.29, "least_direct_gap_at": "Γ", "band_gap_with_spin_orbit_eV": null}, "structure": {"cell": {"a": 3.927, "c": 3.997}, "sites": [["Pu", "1a", 0, 0, 0], ["H", "1c", "1/3", "2/3", 0], ["Se", "1f", "2/3", "1/3", 0.5]], "relaxed_in": "r²SCAN", "starting_structure": "a calculated one from the Alexandria database"}, "ground_state": {"method": "r²SCAN", "program": "dft", "energy_above_hull_meV_per_atom": 0, "band_gap_eV": 0.0, "band_gap_with_spin_orbit_eV": 0.0, "magnetic_order": "ferromagnetic", "kind_of_order_is_decided_in_this_method": false}, "notes_on_the_results": {"notes": ["Both edges belong to the majority spin.", "The structure was relaxed as a metal's, since r²SCAN leaves it no gap.", "The remaining notes are on the crystal's structure and ground state.", "The magnetic order is undecided, since an order that lay near or below parallel spins in rougher runs has no final run on this structure.", "The gap depends on the magnetic order: on the k-points of the final runs in r²SCAN, an order with opposed spins at +9.5 meV per Pu has a gap of about 0.4 eV, where the given order has none.", "A distortion to a lower symmetry shifts atoms by up to 0.01 Å, which is averaged out in the structure that is given.", "The ground state's bands, in r²SCAN, touch or overlap only slightly, and that functional can close a real gap.", "Spin–orbit coupling takes the ground state's density of states at the Fermi level from 0.13 to 0.05 per eV per atom."]}, "run_times": {"this_property": ["HSE06 single point with band energies, 2 runs (3 atoms, 7×7×7 k-mesh, bands at 11 k-points, spin-polarised): 3.6 to 6.6 min each on 16 vCPUs (Intel Xeon).", "PBEsol+U single point, 2 runs (3 atoms, 48 k-points, spin-polarised): 6 to 12 s each on 4 vCPUs (Intel Xeon).", "PBEsol+U search for the lowest filling of the orbitals (3 atoms, 48 k-points, spin-polarised, light settings): 60 s on 4 vCPUs (Intel Xeon).", "Together these used 2.8 vCPU-hours."]}}